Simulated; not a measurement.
{"material": "amorphous Ca₇₀La₃₀", "nominal_atomic_percent": {"Ca": 70.0, "La": 30.0}, "how_its_cells_were_made": "The learned potential PET-MAD-S 1.6 cooled 6 melts of about 100 atoms (starting temperature 1500 to 1700 K) at 18 to 160 K/ps, with its pressure corrected to DFT's, to 45% of their starting temperature, and then to 300 K in a few ps. VASP, in r²SCAN at one k-point, without spin, then relaxed each glass's atoms and volume at 0 K. So fast a quench leaves more disorder than a real glass has, and the composition may really crystallise or unmix.", "cell": "Number 5 of 6. One cell's values scatter about the glass's.", "atoms_in_the_cell": {"Ca": 70, "La": 30}, "structure": {"method": "A learned potential's quench, relaxed in r²SCAN by VASP.", "cubic_cell_side_angstrom": 16.066, "positions_angstrom": {"Ca": [[14.54, 9.79, 15.64], [11.17, 15.98, 2.52], [13.65, 9.41, 8.36], [4.01, 2.32, 10.81], [1.06, 3.83, 8.5], [10.78, 7.06, 10.49], [6.68, 5.4, 15.98], [15.81, 3.97, 4.79], [3.45, 8.48, 6.61], [1.09, 7.94, 9.5], [8.83, 2.6, 1.12], [1.84, 7.08, 2.89], [6.95, 2.27, 13.53], [3.1, 15.82, 13.48], [5.22, 0.84, 0.69], [8.52, 8.66, 0.68], [9.2, 15.32, 15.5], [1.33, 15.52, 0.62], [15.76, 1.66, 13.48], [1.71, 11.48, 0.58], [4.09, 14.42, 3.74], [3.51, 4.82, 5.61], [1.17, 5.14, 12.1], [13.89, 12.99, 1.7], [2.49, 6.68, 15.43], [6.83, 7.01, 6.64], [4.88, 9.45, 15.6], [0.97, 9.38, 13.22], [13.57, 14.48, 11.43], [13.07, 15.62, 15.25], [15.82, 13.22, 13.98], [7.66, 0.81, 10.12], [4.88, 13.31, 15.94], [11.9, 9.3, 1.87], [14.31, 6.37, 2.26], [5.47, 7.68, 3.11], [14.71, 6.19, 14.84], [15.5, 9.84, 3.33], [9.74, 4.74, 13.58], [4.66, 14.48, 9.97], [6.62, 15.19, 6.64], [6.58, 11.47, 2.54], [7.63, 15.1, 2.95], [6.68, 3.27, 7.55], [11.96, 3.62, 3.46], [12.2, 7.21, 5.14], [9.03, 9.26, 4.29], [14.12, 1.62, 9.83], [3.61, 1.12, 7.13], [15.97, 7.33, 6.08], [3.11, 10.78, 3.89], [11.44, 8.22, 14.23], [13.14, 4.28, 12.21], [9.39, 1.56, 5.51], [7.66, 7.84, 13.23], [12.72, 11.19, 5.14], [7.84, 12.68, 9.31], [13.71, 5.46, 8.56], [1.14, 15.42, 10.21], [12.83, 2.47, 6.63], [8.49, 5.42, 3.68], [2.33, 1.52, 3.6], [9.89, 9.34, 7.72], [0.34, 3.47, 0.88], [6.18, 11.21, 6.27], [16.06, 0.53, 6.57], [11.57, 12.39, 8.97], [6.53, 14.66, 13.0], [0.37, 13.7, 4.18], [14.57, 0.8, 2.97]], "La": [[6.03, 2.48, 3.95], [10.85, 1.12, 12.52], [10.15, 12.43, 2.06], [8.37, 11.75, 14.89], [4.82, 5.3, 12.81], [14.65, 13.48, 7.68], [9.95, 14.08, 12.01], [12.32, 14.89, 5.82], [11.55, 12.22, 14.8], [0.58, 11.06, 6.77], [0.28, 11.64, 10.23], [7.71, 5.18, 10.48], [9.95, 5.23, 7.22], [2.64, 13.25, 7.22], [3.36, 3.18, 14.8], [6.05, 11.09, 12.34], [9.74, 13.15, 5.6], [10.9, 15.9, 8.59], [14.19, 7.86, 11.59], [3.96, 10.82, 9.39], [4.32, 5.91, 9.27], [13.37, 10.77, 12.06], [10.4, 3.27, 9.8], [9.91, 10.42, 11.79], [11.0, 5.78, 0.82], [4.01, 8.3, 11.95], [3.09, 12.28, 12.63], [6.88, 8.84, 9.76], [4.08, 4.21, 1.9], [12.45, 3.13, 15.85]]}}, "density": {"method": "The volume that VASP's r²SCAN gave after the learned potential's quench.", "known_error": "Against 31 measured amorphous metals it was 3% high on average, and its root-mean-square error in a change was 9%.", "g_per_cm3": 2.79}, "resistivity": {"method": "Calculated by the Kubo–Greenwood formula, in r²SCAN without spin, by our plane-wave PAW DFT code, at 500 eV on a shifted 3×3×3 mesh. The formula's delta function is broadened to a half-width of 0.1 eV at 1/e of its height. The conductivity is averaged over the axes. The structure is VASP's relaxed one, with no thermal motion, so the temperature enters only by the Fermi function. Spin–orbit coupling, localisation beyond the cell, and a real sample's impurities, voids and surfaces are left out.", "known_error": "It narrowly missed our bar on 93 measured amorphous metals with under 40% of Mn, Fe and Co. It was about 10% low on average, and the root-mean-square error of the logarithm was 26% (32% among films), against 53% for one constant. By a split made afterwards, the 71 that are based on transition metals give 21% against 28%, with 83% of clearly different pairs in the right order, where our bar is 85%. All ten that measure over 300 µΩ cm came out at 0.4 to 0.7 of that. Only one of the 93 held nitrogen, and none was a boride or phosphide of an early transition metal.", "at_300_k_microohm_cm": 169.0, "at_other_broadenings_microohm_cm": {"0.05 eV": 175.0, "0.2 eV": 168.0, "0.4 eV": 175.0}, "notes_on_the_results": {"cautions": ["Among the checked alloys that were calculated at 100 to 200 µΩ cm, one constant did as well as this method (22%), so a small difference from another such alloy may not be real."]}}, "density_of_states": {"method": "Our sums over the same levels, in r²SCAN without spin, by our plane-wave PAW DFT code, each broadened by exp(−x²/s²) with s = 0.15 eV, and counting both spins.", "known_error": "It wasn't checked against measurements. A measured Sommerfeld coefficient is larger than the bare one, by the electrons' coupling to vibrations and spins.", "at_the_fermi_level_per_ev_and_atom": 1.3}, "run_times": ["r²SCAN ground state and Kubo–Greenwood sums in our DFT code (100 atoms): 505 s on 60 vCPUs (Intel Xeon)."]}